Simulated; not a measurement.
{"material": "amorphous In₁₅S₈₅", "nominal_atomic_percent": {"In": 15.0, "S": 85.0}, "how_its_cells_were_made": "A learned potential (a NEP) cooled 6 melts of about 100 atoms (starting temperature 1200 K) at 0.7 to 2.1 K/ps, under 0.3 GPa, and another, PET-MAD, annealed them. VASP, in r²SCAN+rVV10 without spin, then relaxed each glass's atoms and volume at 0 K. The melts were cooled under a load, which was chosen to bring six trial glasses near their measured densities. So fast a quench leaves more disorder than a real glass has, and the composition may really crystallise or unmix.", "cells": 6, "density": {"method": "The volume that VASP's r²SCAN+rVV10 gave after the learned potential's quench.", "known_error": "It was about 4% under the measured density in 32 chalcogenide glasses and films.", "g_per_cm3": 2.81}, "thermal_conductivity": {"method": "Calculated by the harmonic theory of Allen and Feldman, in r²SCAN+rVV10 without spin, by our plane-wave PAW DFT code. That relaxed each cell's atoms again at its volume, to 0.003 eV/Å, and found its force constants by perturbation theory, at 300 eV and Γ. They were interpolated to 4×4×4 wavevectors, with the long-ranged forces of the Born charges. Those forces are left out in cells 1, 2, 5 and 6, where the filled and empty levels at that k-point, which may be a defect's, lie within 0.5 eV, and the levels there are smeared by 0.05 eV. A mode's diffusivity sums its couplings to the others by the heat flux, and we gave that sum's delta function a Gaussian's standard deviation of 0.61 to 0.66 meV, which is four spacings of the lower half of the modes. The modes have Bose–Einstein statistics, and the structure is frozen at every temperature. Anharmonicity, the long free paths of sound waves, any electrons' heat and a film's interfaces are left out.", "known_error": "It usually reads low, and it failed its check on changes. For about 35 chalcogenide glasses and films at room temperature, it gave a median of about 0.75 of the measured value, and 0.6 to 1.15 for eight in ten. Most bulk selenides read about 0.7, as did Ge₂Sb₂Te₅, the best-measured film, while one laboratory's films and two Te-rich glasses mostly read high. It followed the changes among bulk Ge–Ga–Se glasses, but among like tellurides it did worse than assuming none. Other temperatures are unchecked, and many such glasses soften or crystallise below 600 K.", "numerical_tests": "In tests on about ten chalcogenide cells, another k-point moved the value at 300 K by up to 4%, and the recommended 500 eV by about 1% at most. Leaving out the Born charges' forces lowered it by 2 to 6%. VASP's force constants, with our own sum, gave 7% more in one cell. Twice the atoms moved GeSe₂'s by −1 ± 3%.", "cautions": ["Some of these results are doubtful; see the notes after them."], "at_300_k_w_per_m_k": 0.177, "its_standard_error_over_the_cells": 0.009, "by_cell_at_300_k_w_per_m_k": {"1": 0.168, "2": 0.179, "3": 0.212, "4": 0.149, "5": 0.182, "6": 0.17}, "thermal_diffusivity_at_300_k_mm2_per_s": 0.126, "by_temperature_w_per_m_k": {"100 K": 0.151, "150 K": 0.165, "200 K": 0.171, "250 K": 0.175, "300 K": 0.177, "400 K": 0.179, "500 K": 0.18, "600 K": 0.181}, "notes_on_the_results": {"cautions": ["In cells 2, 5 and 6, some interpolated modes away from Γ are imaginary, and are left out."]}}, "minimum_thermal_conductivity": {"method": "Cahill and Pohl's formula, for comparison, with the speeds of sound from Voigt's averages of VASP's r²SCAN+rVV10 elastic constants. For those a learned potential proposed how the ions follow a strain.", "known_error": "It reads high. For about 35 chalcogenides, the value at 300 K was a median 1.3 times the measured one, and 1.1 to 2.1 for eight in ten. Such cells' Young's moduli average about 14% under the measured ones, so the speeds are probably a little low.", "longitudinal_and_transverse_speeds_km_per_s": [2.65, 1.4], "at_300_k_w_per_m_k": 0.33, "at_high_temperature_w_per_m_k": 0.34}, "thermodynamics": {"method": "Our harmonic sums over the same r²SCAN+rVV10 modes of our DFT code, at constant volume.", "known_error": "They weren't checked against measurements. They leave out anharmonicity, expansion, the glass transition and the configurational entropy.", "heat_capacity_j_per_g_k": {"100 K": 0.305, "150 K": 0.391, "200 K": 0.445, "250 K": 0.478, "300 K": 0.5, "400 K": 0.524, "500 K": 0.537, "600 K": 0.544}, "vibrational_entropy_at_300_k_j_per_k_and_mole_of_atoms": 33.2, "zero_point_energy_mev_per_atom": 39.9}, "vibrations": {"method": "Our sums over the same harmonic r²SCAN+rVV10 modes and Allen–Feldman diffusivities of our DFT code, with the cells pooled. A participation ratio is 1 where all atoms share a mode's energy equally.", "known_error": "They weren't checked against measurements. In four cells of various glasses, VASP's wavenumbers agreed within about 5 cm⁻¹ (root mean square). So small a cell describes the lowest band poorly, and overstates a localised mode's participation ratio.", "columns": ["per cent of the modes", "their mean diffusivity in mm²/s", "per cent of the conductivity at 300 K", "their mean participation ratio at Γ", "per cent of the infrared intensity at Γ, by the Born charges of cells 3 and 4"], "by_wavenumber_per_cm": {"0 to 50": [10.6, 0.366, 34.4, 0.41, 1.5], "50 to 100": [19.7, 0.21, 36.4, 0.4, 4.3], "100 to 150": [12.1, 0.116, 12.1, 0.31, 5.8], "150 to 200": [9.0, 0.064, 4.8, 0.21, 10.0], "200 to 250": [10.7, 0.06, 5.2, 0.2, 26.5], "250 to 300": [11.6, 0.052, 4.6, 0.16, 24.4], "300 to 350": [6.5, 0.036, 1.7, 0.09, 16.5], "350 to 400": [4.7, 0.007, 0.2, 0.07, 2.5], "400 to 450": [4.2, 0.005, 0.1, 0.06, 2.5], "450 to 500": [7.4, 0.006, 0.3, 0.06, 3.8], "500 to 550": [2.9, 0.002, 0.0, 0.03, 1.4], "550 to 600": [0.4, 0.0, 0.0, 0.02, 0.3], "600 to 650": [0.2, 0.0, 0.0, 0.02, 0.7], "650 to 700": [0.1, 0.0, 0.0, 0.02, 0.0]}}, "notes_on_the_results": {"remarks": ["1 of the 6 melts showed Bragg peaks at first, and ended amorphous only when cooled again, faster."]}, "run_times": ["r²SCAN+rVV10 relaxation, perturbation theory and Allen–Feldman sums in our DFT code, 4 runs (97 to 104 atoms): 416 to 601 s each on 16 vCPUs (AMD EPYC).", "r²SCAN+rVV10 relaxation, perturbation theory with a field and Allen–Feldman sums in our DFT code, 2 runs (97 to 104 atoms): 586 to 697 s each on 16 vCPUs (AMD EPYC)."]}